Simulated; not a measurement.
{"formula": "PdVS2", "space_group": "R3m", "property": "optical response and colour of a metal", "method": {"name": "r²SCAN", "program": "dft", "known_error": "In our tests on 21 metals, its reflectance near 633 nm missed the measured one by 4 percentage points in the median, but by 19 to 28 in copper, TiN and AuAl₂, and in an earlier test by 38 in VN."}, "notes": ["The spectrum is that of independent particles, without local fields or spin–orbit coupling. The free electrons' damping isn't calculated, but taken as 0.1 eV. The transitions between bands are smeared by 0.1 eV, and their lifetimes, which would smooth peaks and dips, are left out.", "A reflectance is a flat surface's at normal incidence, and the colour is that of its mirror reflection in daylight. They and ε are means over polarisations. The film is free-standing and has that mean ε, and the sunlight is AM1.5G. The sphere is far smaller than the wavelength, and a value for a range is a mean over photon energy. The dip is the lowest clear local minimum from 390 to 750 nm, and its place is only rough.", "The lowest plasmon is taken as the first energy at which ε₁ rises through zero with an ε₂ under 2, or under 5 if that zero is sharp. The strongest peak of energy loss can lie far higher."], "values": {"unscreened_plasma_energy_of_free_electrons_eV": 2.53, "polarisation_of_plasmon_and_onset": "none, as they are those of the mean ε", "lowest_plasmon_eV": 6.03, "interband_onset_eV": 0.5, "reflectance_percent": {"450 nm": 49, "550 nm": 45, "633 nm": 42, "650 nm": 42}, "permittivity_at_633_nm": {"ε1": 9.0, "ε2": 14}, "dip_in_reflectance": {"wavelength_nm": 510, "reflectance_percent": 41}, "interband_ε2": {"0.5 eV": 1.1, "0.75 eV": 8.1, "1 eV": 12, "1.25 eV": 20, "1.5 eV": 22, "2 eV": 13, "3 eV": 20, "5 eV": 6.2}, "colour_CIELAB": {"L*": 72, "a*": 1, "b*": -5, "C*": 5}, "sunlight_absorbed_by_an_opaque_piece_percent": 54, "daylight_through_a_10_nm_film_percent": 28, "width_of_hyperbolic_range_eV": 0.0, "absorption_of_a_small_sphere_in_water_um2_per_um3": {"400 to 700 nm": 11, "700 to 1350 nm": 4.1}, "mean_interband_ε2_from_800_to_2500_nm": 13}, "structure": {"cell": {"a": 3.288, "c": 20.07}, "sites": [["Pd", "3a", 0, 0, 0], ["V", "3a", 0, 0, 0.1425], ["S", "3a", 0, 0, 0.7414], ["S", "3a", 0, 0, 0.8817]], "relaxed_in": "r²SCAN", "starting_structure": "a calculated one from the Alexandria database"}, "ground_state": {"method": "r²SCAN", "program": "dft", "energy_above_hull_meV_per_atom": 146, "magnetic_order": "none"}, "notes_on_the_results": {"notes": ["The free electrons' plasma energy is 2.53 eV (2.5 across c and 2.6 along c). The mean ε₁ first rises through zero at 0.48 eV, but with an ε₂ of 6.4 that is too damped to count as a plasmon. The lowest zero that is sharp, or has little loss, is the plasmon at 6.03 eV. Along no principal axis does ε₁ rise through zero within 10% of 6.03 eV, so that plasmon belongs to the mean ε alone.", "Up to 8 eV, the mean ε₂ of the transitions between bands has local peaks of 22 at 1.5 eV, 20 at 2.9 eV, 13 at 4.1 eV and 6.3 at 6.5 eV. It first reaches 1 at 0.50 eV. A clear window, in which it stays under 1 just above the plasmon, is looked for only where the plasmon lies under 5 eV.", "At 633 nm, depending on the polarisation, it reflects 41% across c and 44% along c, a contrast of 4 points by the unrounded values.", "Between 0.5 and 5 eV, a small sphere of it in water absorbs with its most prominent peak at 2.36 eV, where its cross-section for each volume is 11 μm² per μm³ and ε is 6.9 + 11i for the polarisation that absorbs most. By 5 eV that cross-section has risen further, to 60. The sphere's plasmon needs ε₁ near −3.5 and a small ε₂.", "From 4.12 eV to 6.77 eV, ε₁ is negative for one polarisation and positive for another, and that is the widest of several such stretches. But to count as hyperbolic it has to be larger in size than ε₂ in both, and no such range is 0.05 eV wide. Within that stretch it comes nearest at 6.12 eV, where ε is 2.3 + 5.2i across c and −2.6 + 4.3i along c.", "The remaining notes are on the crystal's structure and ground state.", "Another structure of this formula, one from OQMD in space group P6_3/mmc, lies 54 meV per atom below the crystal."]}, "run_times": {"this_property": ["r²SCAN single point with independent-particle optics (4 atoms, 1,323 k-points, 52 bands, k·p interpolation between the k-points): 57 s on 4 vCPUs (Intel Xeon)."]}}